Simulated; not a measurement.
{"formula": "RbNiSbF6", "space_group": "P3", "property": "effective masses", "method": {"name": "r²SCAN+U without spin–orbit coupling or phonons, as the bare bands' conductivity masses, averaged over each edge's carriers at 300 K", "program": "The DFT code and BoltzTraP2 26.3.1"}, "notes": ["A carrier's mass is the harmonic mean over directions.", "The distance to the next band is the least at one k-point, among the states within 0.1 eV of the edge.", "A density-of-states mass is that of one band with both spins which would hold as many carriers.", "Spin–orbit coupling on its heavy atoms can change the masses markedly.", "The moments are held in their order, which a real crystal may have lost at 300 K. Another order, even of nearly the same energy, can halve or double a heavy mass.", "These masses can depend strongly on the U, and with the same U two codes differed by a quarter in one of our tests. Real carriers in such a crystal may hop as small polarons, which are left out.", "The remaining notes are on the crystal's structure and ground state.", "In our tests on five chlorides and bromides, the gap in r²SCAN with a U was up to 1.5 eV too narrow. We have tested no fluoride, whose gap may be several eV too narrow.", "r²SCAN+U can choose the wrong magnetic order, or give one to a crystal that really has none."], "caution": "Some of these results are doubtful; see the notes after them.", "structure": {"cell": {"a": 5.658, "c": 5.545}, "sites": [["Rb", "1a", 0, 0, 0], ["Ni", "1b", "1/3", "2/3", 0.4376], ["Sb", "1c", "2/3", "1/3", 0.5046], ["F", "3d", 0.0677, 0.3429, 0.6157], ["F", "3d", 0.4429, 0.4147, 0.2546]], "relaxed_in": "r²SCAN+U (U = 2.4 eV on Ni)", "starting_structure": "a calculated one from the Alexandria database"}, "values": {"electron_mass_mₑ": 7.8, "electron_masses_by_direction_mₑ": {"in the ab plane": 7.3, "along c": 9.0}, "electron_density_of_states_mass_mₑ": 7.4, "effective_density_of_conduction_states_at_300_K_per_cm3": 5e+20, "conduction_bottom_at": "L", "distance_to_the_next_conduction_band_of_its_spin_eV": 0.1, "distance_to_the_conduction_bottom_of_the_other_spin_eV": 0.63, "hole_mass_mₑ": 6.1, "hole_masses_by_direction_mₑ": {"in the ab plane": 4.3, "along c": 36}, "hole_density_of_states_mass_mₑ": 8.2, "effective_density_of_valence_states_at_300_K_per_cm3": 5.9e+20, "valence_top_at": "H", "distance_to_the_next_valence_band_of_its_spin_eV": 0.91, "distance_to_the_valence_top_of_the_other_spin_eV": 0.06}, "ground_state": {"method": "r²SCAN+U", "program": "dft", "energy_above_hull_meV_per_atom": 88, "magnetic_order": "ferromagnetic", "kind_of_order_is_decided_in_this_method": false}, "notes_on_the_results": {"notes": ["The remaining notes are on the crystal's structure and ground state.", "The magnetic order is undecided, since the lowest states are too close to rank with confidence.", "The gap depends on the order: in r²SCAN+U and on the same k-points, another state, with opposed spins and no net moment, has a gap that is 0.09 eV wider."], "on_the_method": {"known_error": "We have no test on magnets or on bands as narrow as its electrons' and holes', whose masses depend strongly on the functional and the U, and whose real carriers often hop as small polarons."}}, "run_times": {"this_property": ["r²SCAN+U single point with band energies, 5 runs (9 atoms, 384 k-points, spin-polarised): from 10 s (bands at 1 k-point) to 22 s (bands at 320 k-points) on 16 vCPUs, summing to 84 s.", "BoltzTraP2, band interpolation and Boltzmann transport (9 atoms, 4 bands, 345 irreducible k-points): 5 s on 4 vCPUs (AMD EPYC).", "Together these used 23 vCPU-minutes."]}}